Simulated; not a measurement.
{"series": "Permittivity and gap: anatase TiO₂ with 2 In for Ti in 8 formula units, made neutral, in the lowest arrangement found, stress-free", "what_changes": "what makes it neutral", "about": "These values are gathered from the members' own records, and the series may have further members that aren't given here. A pair of members is compared in the methods that have both. The methods disagree on it if two put it in opposite orders, each by more than any stated margin, and it's otherwise too close to tell if one is within that margin. Signs are counted likewise. A percentage is null where the mean size is within the margin. Agreement between methods doesn't show that they're right.", "quantities": [{"quantity": "1000 over the mean static permittivity", "methods_and_checks": ["DFT in VASP at 0 K, in small ordered cells, from structures that the learned potential PET-MAD proposed. Each functional has its own relaxations. A ferroelectric cell's permittivity is that of one frozen domain. So a dopant or strain that makes it more polar can lower it here, and yet raise it at room temperature, by bringing the Curie point nearer. No such permittivity has a check against measurements. Of the checks against measurements that bear on such cells, r²SCAN+rVV10 passed 1 and missed 3, as the members' records say. It missed the check of changes with doping and alloying. A doped cell is one arrangement in one shape of cell, either of which can decide the sign of a change."], "members": [{"member": "1 Mo for Ti", "note": "As the cell repeats, its added In and Mo atoms form endless sheets of sites under 4 Å apart, with the arrangement that is lowest in PBEsol and the LDA. By formal charges, its ions' shifts give a polarisation in µC/cm² of 8 in r²SCAN+rVV10, 5.5 in PBEsol and 4.3 in the LDA. The anatase cell ends in another form in r²SCAN+rVV10 than in PBEsol and the LDA, so their values are for different structures, in which some distances differ by about 2.3 Å or more, even at one volume. Its own record lists a doubt.", "r²SCAN+rVV10": 30.4, "PBEsol": 20.1, "LDA": 21.0}, {"member": "1 O vacancy", "note": "The anatase cell is at the edge of what counts as that phase, since in the LDA its bonds or its shape have changed by more than the search itself allowed. The anatase cell ends in another form in PBEsol than in r²SCAN+rVV10 and the LDA, so their values are for different structures, in which some distances differ by about 1.8 Å or more, even at one volume. Its own record lists a doubt.", "r²SCAN+rVV10": 21.0, "PBEsol": 47.6, "LDA": 19.8}, {"member": "1 W for Ti", "note": "As the cell repeats, its added In and W atoms form endless sheets of sites under 4 Å apart. By formal charges, its ions' shifts give a polarisation in µC/cm² of 5.2 in r²SCAN+rVV10, 6.3 in PBEsol and 5 in the LDA. Its own record lists a doubt.", "r²SCAN+rVV10": 19.9, "PBEsol": 23.4, "LDA": 23.2}, {"member": "2 Cl for O", "note": "By formal charges, its ions' shifts give a polarisation in µC/cm² of 27.6 in r²SCAN+rVV10, 28.5 in PBEsol and 27.3 in the LDA. Its own record lists a doubt.", "r²SCAN+rVV10": 60.2, "PBEsol": 60.3, "LDA": 59.7}, {"member": "2 F for O", "note": "As the cell repeats, its added In atoms form endless sheets of sites under 4 Å apart.", "r²SCAN+rVV10": 25.3, "PBEsol": 23.6, "LDA": 29.0}, {"member": "2 Sb for Ti", "note": "As the cell repeats, its added In and Sb atoms form endless rows of sites under 4 Å apart.", "r²SCAN+rVV10": 51.9, "PBEsol": 49.3, "LDA": 54.3}, {"member": "2 Ta for Ti", "note": "As the cell repeats, its added In and Ta atoms form endless sheets of sites under 4 Å apart.", "r²SCAN+rVV10": 29.7, "PBEsol": 27.9, "LDA": 25.4}, {"member": "2 interstitial H", "note": "By formal charges, its ions' shifts give a polarisation in µC/cm² of 2.9 in r²SCAN+rVV10, 2.8 in PBEsol and 3.3 in the LDA. Its own record lists a doubt.", "r²SCAN+rVV10": 26.0, "PBEsol": 24.1, "LDA": 30.9}, {"member": "2 interstitial Li", "note": "As the cell repeats, its added In and Li atoms form endless rows of sites under 4 Å apart. By formal charges, its ions' shifts give a polarisation in µC/cm² of 6.3 in r²SCAN+rVV10, 6.2 in PBEsol and 6.6 in the LDA.", "r²SCAN+rVV10": 36.9, "PBEsol": 35.9, "LDA": 36.0}], "agreement": {"margin": 0.6, "all methods": {"on_each_member's_sign": {"agree": 9, "disagree": 0}, "on_each_pair's_order": {"agree": 22, "disagree": 12, "too_close_to_tell": 2}}, "PBEsol against r²SCAN+rVV10": {"on_each_member's_sign": {"agree": 9, "disagree": 0}, "on_each_pair's_order": {"agree": 25, "disagree": 9, "too_close_to_tell": 2}, "mean_difference": 1.21, "mean_absolute_difference_as_percent_of_the_mean_size": 16.4, "mean_absolute_difference_in_changes_between_members_as_percent_of_their_mean_size": 60.6}, "LDA against r²SCAN+rVV10": {"on_each_member's_sign": {"agree": 9, "disagree": 0}, "on_each_pair's_order": {"agree": 29, "disagree": 7}, "mean_difference": -0.222, "mean_absolute_difference_as_percent_of_the_mean_size": 10.2, "mean_absolute_difference_in_changes_between_members_as_percent_of_their_mean_size": 33.2}}}, {"quantity": "the permittivity between fields of ±1 MV/cm along the most polarisable axis", "methods_and_checks": ["DFT in VASP at 0 K, in small ordered cells, from structures that the learned potential PET-MAD proposed. Each functional has its own relaxations. Of the checks against measurements that bear on such cells, r²SCAN+rVV10 passed none and missed 1, as the members' records say. A doped cell is one arrangement in one shape of cell, either of which can decide the sign of a change."], "members": [{"member": "1 Mo for Ti", "note": "As the cell repeats, its added In and Mo atoms form endless sheets of sites under 4 Å apart, with the arrangement that is lowest in PBEsol and the LDA. The field switches it in the LDA. The anatase cell ends in another form in r²SCAN+rVV10 than in PBEsol and the LDA, so their values are for different structures, in which some distances differ by about 2.3 Å or more, even at one volume. Its own record lists a doubt.", "r²SCAN+rVV10": 44.5, "PBEsol": 69.8, "LDA": 87.4}, {"member": "1 O vacancy", "note": "The anatase cell is at the edge of what counts as that phase, since in the LDA its bonds or its shape have changed by more than the search itself allowed. The anatase cell ends in another form in PBEsol than in r²SCAN+rVV10 and the LDA, so their values are for different structures, in which some distances differ by about 1.8 Å or more, even at one volume. Its own record lists a doubt.", "r²SCAN+rVV10": 62.9, "PBEsol": 26.1, "LDA": 100.0}, {"member": "1 W for Ti", "note": "As the cell repeats, its added In and W atoms form endless sheets of sites under 4 Å apart. The field switches it in PBEsol. Its own record lists a doubt.", "r²SCAN+rVV10": 64.3, "PBEsol": 74.8, "LDA": 53.6}, {"member": "2 Cl for O", "note": "Its own record lists a doubt.", "r²SCAN+rVV10": 19.9, "PBEsol": 19.5, "LDA": 20.1}, {"member": "2 F for O", "note": "As the cell repeats, its added In atoms form endless sheets of sites under 4 Å apart.", "r²SCAN+rVV10": 47.3, "PBEsol": 50.5, "LDA": 40.3}, {"member": "2 Sb for Ti", "note": "As the cell repeats, its added In and Sb atoms form endless rows of sites under 4 Å apart.", "r²SCAN+rVV10": 20.2, "PBEsol": 21.6, "LDA": 19.5}, {"member": "2 Ta for Ti", "note": "As the cell repeats, its added In and Ta atoms form endless sheets of sites under 4 Å apart.", "r²SCAN+rVV10": 44.6, "PBEsol": 49.6, "LDA": 42.5}, {"member": "2 interstitial H", "note": "Its own record lists a doubt.", "r²SCAN+rVV10": 63.7, "PBEsol": 66.7, "LDA": 48.5}, {"member": "2 interstitial Li", "note": "As the cell repeats, its added In and Li atoms form endless rows of sites under 4 Å apart.", "r²SCAN+rVV10": 36.6, "PBEsol": 38.5, "LDA": 34.4}], "agreement": {"margin": 1.6, "all methods": {"on_each_member's_sign": {"agree": 9, "disagree": 0}, "on_each_pair's_order": {"agree": 23, "disagree": 10, "too_close_to_tell": 3}}, "PBEsol against r²SCAN+rVV10": {"on_each_member's_sign": {"agree": 9, "disagree": 0}, "on_each_pair's_order": {"agree": 24, "disagree": 6, "too_close_to_tell": 6}, "mean_difference": 1.46, "mean_absolute_difference_as_percent_of_the_mean_size": 21.7, "mean_absolute_difference_in_changes_between_members_as_percent_of_their_mean_size": 79.7}, "LDA against r²SCAN+rVV10": {"on_each_member's_sign": {"agree": 9, "disagree": 0}, "on_each_pair's_order": {"agree": 27, "disagree": 4, "too_close_to_tell": 5}, "mean_difference": 4.7, "mean_absolute_difference_as_percent_of_the_mean_size": 29.2, "mean_absolute_difference_in_changes_between_members_as_percent_of_their_mean_size": 107.8}}}, {"quantity": "the gap, in eV", "methods_and_checks": ["DFT in VASP at 0 K, in small ordered cells, from structures that the learned potential PET-MAD proposed. Each functional has its own relaxations, but for the hybrids and any G₀W₀, which are on the r²SCAN+rVV10 structures. Of the checks against measurements that bear on such cells, HSE06 passed 1 and missed none, as the members' records say. A doped cell is one arrangement in one shape of cell, either of which can decide the sign of a change."], "members": [{"member": "1 Mo for Ti", "note": "As the cell repeats, its added In and Mo atoms form endless sheets of sites under 4 Å apart, with the arrangement that is lowest in PBEsol and the LDA. The anatase cell ends in another form in r²SCAN+rVV10 than in PBEsol and the LDA, so their values are for different structures, in which some distances differ by about 2.3 Å or more, even at one volume. Its own record lists a doubt.", "r²SCAN+rVV10": 1.91, "PBEsol": 2.22, "LDA": 2.16, "HSE06": 2.87, "dielectric-dependent hybrid": 2.99}, {"member": "1 O vacancy", "note": "The anatase cell is at the edge of what counts as that phase, since in the LDA its bonds or its shape have changed by more than the search itself allowed. The anatase cell ends in another form in PBEsol than in r²SCAN+rVV10 and the LDA, so their values are for different structures, in which some distances differ by about 1.8 Å or more, even at one volume. Its own record lists a doubt.", "r²SCAN+rVV10": 3.07, "PBEsol": 2.72, "LDA": 2.65, "HSE06": 4.28, "dielectric-dependent hybrid": 4.2}, {"member": "1 W for Ti", "note": "As the cell repeats, its added In and W atoms form endless sheets of sites under 4 Å apart. Its own record lists a doubt.", "r²SCAN+rVV10": 2.59, "PBEsol": 2.23, "LDA": 2.16, "HSE06": 3.74, "dielectric-dependent hybrid": 3.79}, {"member": "2 Cl for O", "note": "Its own record lists a doubt.", "r²SCAN+rVV10": 3.27, "PBEsol": 2.87, "LDA": 2.79, "HSE06": 4.47, "dielectric-dependent hybrid": 4.76}, {"member": "2 F for O", "note": "As the cell repeats, its added In atoms form endless sheets of sites under 4 Å apart.", "r²SCAN+rVV10": 2.52, "PBEsol": 2.14, "LDA": 2.12, "HSE06": 3.68, "dielectric-dependent hybrid": 3.77}, {"member": "2 Sb for Ti", "note": "As the cell repeats, its added In and Sb atoms form endless rows of sites under 4 Å apart.", "r²SCAN+rVV10": 3.2, "PBEsol": 2.72, "LDA": 2.77, "HSE06": 4.48, "dielectric-dependent hybrid": 4.69}, {"member": "2 Ta for Ti", "note": "As the cell repeats, its added In and Ta atoms form endless sheets of sites under 4 Å apart.", "r²SCAN+rVV10": 2.66, "PBEsol": 2.3, "LDA": 2.17, "HSE06": 3.82, "dielectric-dependent hybrid": 3.98}, {"member": "2 interstitial H", "note": "Its own record lists a doubt.", "r²SCAN+rVV10": 2.51, "PBEsol": 2.14, "LDA": 2.13, "HSE06": 3.67, "dielectric-dependent hybrid": 3.74}, {"member": "2 interstitial Li", "note": "As the cell repeats, its added In and Li atoms form endless rows of sites under 4 Å apart.", "r²SCAN+rVV10": 2.61, "PBEsol": 2.27, "LDA": 2.1, "HSE06": 3.78, "dielectric-dependent hybrid": 3.92}], "agreement": {"margin": 0.02, "all methods": {"on_each_member's_sign": {"agree": 9, "disagree": 0}, "on_each_pair's_order": {"agree": 23, "disagree": 5, "too_close_to_tell": 8}}, "PBEsol against r²SCAN+rVV10": {"on_each_member's_sign": {"agree": 9, "disagree": 0}, "on_each_pair's_order": {"agree": 30, "disagree": 2, "too_close_to_tell": 4}, "mean_difference": -0.303, "mean_absolute_difference_as_percent_of_the_mean_size": 13.8, "mean_absolute_difference_in_changes_between_members_as_percent_of_their_mean_size": 39.3}, "LDA against r²SCAN+rVV10": {"on_each_member's_sign": {"agree": 9, "disagree": 0}, "on_each_pair's_order": {"agree": 25, "disagree": 4, "too_close_to_tell": 7}, "mean_difference": -0.366, "mean_absolute_difference_as_percent_of_the_mean_size": 15.6, "mean_absolute_difference_in_changes_between_members_as_percent_of_their_mean_size": 40.8}, "HSE06 against r²SCAN+rVV10": {"on_each_member's_sign": {"agree": 9, "disagree": 0}, "on_each_pair's_order": {"agree": 33, "disagree": 0, "too_close_to_tell": 3}, "mean_difference": 1.16, "mean_absolute_difference_as_percent_of_the_mean_size": 42.9, "mean_absolute_difference_in_changes_between_members_as_percent_of_their_mean_size": 17.9}, "dielectric-dependent hybrid against r²SCAN+rVV10": {"on_each_member's_sign": {"agree": 9, "disagree": 0}, "on_each_pair's_order": {"agree": 33, "disagree": 0, "too_close_to_tell": 3}, "mean_difference": 1.28, "mean_absolute_difference_as_percent_of_the_mean_size": 47.2, "mean_absolute_difference_in_changes_between_members_as_percent_of_their_mean_size": 35.0}}}]}